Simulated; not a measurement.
{"formula": "Mg8Pt2Cu", "space_group": "Immm", "property": "relaxed structure and formation energy", "method": {"name": "r²SCAN", "program": "our DFT code", "known_error": "On alloys and other crystals with few anions or none in our tests, it missed measured formation enthalpies by 0.05 eV per atom and volumes by 1.5% on average. Its competing phases and elements may have used any of our builds. Put on one zero, their energies agreed within 0.13 meV per atom in nine of ten, but about one magnetic run in fifty ended in another state."}, "notes": ["A learned potential took the relaxation's first steps, and DFT finished it. No distortion of lower symmetry was looked for, except any that an order of spins or orbitals brings, so the crystal may be unstable against one.", "The values with spin–orbit coupling rest on a further run, with no atom moved. All the others leave it out. In our tests on six compounds, our DFT code and VASP differed by 0.01 eV per atom on average in the coupling's effect on the formation energy.", "The hull is built from a list of measured and predicted phases of these elements, in the same method. Most of those were relaxed by a learned potential and then loosely by DFT, which in a few left the potential's cell as it was.", "In our tests the cohesive energies of 22 transition metals missed by 0.4 eV per atom on average, and a compound carries its elements' errors in proportion.", "The states at the Fermi level are averaged over about 0.1 eV.", "A label such as Mg1 counts that element's sites, in the structure's order.", "The formation energy is relative to hcp Mg, fcc Pt and fcc Cu.", "Our list of phases has no other structure of this formula, so none was compared."], "values": {"formation_energy_eV_per_atom": -0.42, "energy_above_hull_meV_per_atom": 57, "cohesive_energy_eV_per_atom": 3.05, "band_gap_eV": 0.0, "states_at_fermi_level_per_eV_per_atom": 0.34, "unenhanced_sommerfeld_coefficient_mJ_per_K2_per_mol_of_atoms": 0.79, "density_g_per_cm3": 5.36, "volume_Å3_per_atom": 18.25, "magnetic_order": "none", "formation_energy_with_spin_orbit_eV_per_atom": -0.407, "band_gap_with_spin_orbit_eV": 0.0, "states_at_fermi_level_with_spin_orbit_per_eV_per_atom": 0.34, "dimensions_of_bonding": 3, "is_polar": false, "nearest_neighbours_Å": {"Mg–Mg": 2.75, "Mg–Pt": 2.75, "Mg–Cu": 2.81}, "neighbours": {"Mg1": "7 Mg (1 at 2.75, 2 at 2.92 and 4 at 2.96 Å), 2 Pt at 2.76 Å and 2 Cu at 3.20 Å", "Mg2": "2 Cu at 2.81 Å, 8 Mg (4 at 2.92 and 4 at 3.04 Å) and 2 Pt at 2.98 Å [cuboctahedron]", "Mg3": "3 Pt (2 at 2.75 and 1 at 2.77 Å), 1 Cu at 2.89 Å and 8 Mg at 2.92 to 3.22 Å", "Pt": "10 Mg at 2.75 to 2.98 Å", "Cu": "12 Mg (4 at 2.81, 4 at 2.89 and 4 at 3.20 Å) [cuboctahedron]"}, "shortest_distances_of_other_pairs_Å": {"Pt–Cu": 3.77}, "lowest_mixture_of_other_formulas": [{"formula": "Mg3Pt", "space_group": "P6_3cm", "share_of_atoms": 0.727, "formation_energy_eV_per_atom": -0.62, "structure_is_from": "the Materials Project"}, {"formula": "Mg2Cu", "space_group": "Fddd", "share_of_atoms": 0.273, "formation_energy_eV_per_atom": -0.095, "structure_is_from": "the Materials Project"}], "energy_above_that_mixture_meV_per_atom": 57}, "structure": {"cell": {"a": 4.384, "b": 7.42, "c": 12.343}, "sites": [["Mg", "4g", 0, 0.3148, 0], ["Mg", "4i", 0, 0, 0.1425], ["Mg", "8l", 0, 0.2168, 0.3399], ["Pt", "4j", 0.5, 0, 0.3057], ["Cu", "2b", 0, 0.5, 0.5]], "relaxed_in": "r²SCAN", "before_relaxation": {"source": "a calculated one from the Alexandria database", "space_group": "Immm", "cell": {"a": 4.394, "b": 7.524, "c": 12.412}, "sites": [["Mg", "4g", 0, 0.3151, 0], ["Mg", "4i", 0, 0, 0.1421], ["Mg", "8l", 0, 0.2165, 0.3398], ["Pt", "4j", 0.5, 0, 0.3045], ["Cu", "2b", 0, 0.5, 0.5]]}}, "notes_on_the_results": {"notes": ["No moments survive from a start with parallel spins."]}, "run_times": {"relaxation_and_ground_state": ["The learned potential PET-MAD, first guess at the structure, which DFT may not use (11 atoms): 14 s on 4 vCPUs (AMD EPYC).", "Our DFT code, r²SCAN single point, 4 runs (11 atoms): from 10 s (48 k-points, spin-polarised) to 29 s (192 k-points, spin-polarised, light settings) on 4 vCPUs (Intel Xeon), summing to 84 s.", "Our DFT code, r²SCAN relaxation, 2 runs (11 atoms): 10 s (192 k-points, 6 steps) and 13 s (480 k-points, 5 steps) on 16 vCPUs (Intel Xeon).", "Our DFT code, r²SCAN single point with band energies (11 atoms, 240 k-points, bands at 193 k-points): 11 s on 16 vCPUs (AMD EPYC).", "Our DFT code, r²SCAN single point with density of states (11 atoms, 135 k-points, 1,080-point k-mesh for the density of states): 7 s on 16 vCPUs (AMD EPYC).", "Our DFT code, r²SCAN+SOC single point with density of states (11 atoms, 135 k-points, 1,080-point k-mesh for the density of states): 38 s on 16 vCPUs (Intel Xeon).", "Together these used 28 vCPU-minutes."]}}